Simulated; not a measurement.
{"formula": "Al10Si2O19", "space_group": "Pm", "property": "elastic stiffness", "method": {"name": "r²SCAN, from the stresses under strains of about 1% with the atoms relaxed, at 0 K", "program": "dft", "known_error": "In our tests of r²SCAN on semiconductors and insulators without moments, the bulk modulus was typically 6% from the measured one (167 crystals), and the shear modulus 4%, mostly too high (57)."}, "notes": ["The constants are the independent ones, in Voigt's notation, with x along a and y in the plane of a and b.", "The first three moduli are a polycrystal's, as Hill's means of Reuss's and Voigt's bounds, and they give the sound speeds and the Debye temperature. The hydrostatic bulk modulus is a single crystal's, in the limit of zero pressure. The minimum conductivity is Cahill's estimate of what vibrations alone would carry in the same solid fully disordered, at high temperature, and isn't the crystal's.", "An elastically stable crystal can still have unstable vibrations.", "The remaining notes are on the crystal's structure and ground state.", "The gap in r²SCAN is typically 20 to 30% too narrow, by our tests."], "caution": "The crystal's structure or ground state is in some doubt; see the notes after the results.", "structure": {"cell": {"a": 7.446, "b": 2.896, "c": 16.071, "beta": 90.77}, "sites": [["Al", "1a", 0, 0, 0], ["Al", "1a", 0.0021, 0, 0.4744], ["Al", "1a", 0.0975, 0, 0.2963], ["Al", "1a", 0.1961, 0, 0.7312], ["Al", "1a", 0.5888, 0, 0.0204], ["Al", "1a", 0.6997, 0, 0.3159], ["Al", "1b", 0.3169, 0.5, 0.8974], ["Al", "1b", 0.3697, 0.5, 0.4115], ["Al", "1b", 0.8456, 0.5, 0.1585], ["Al", "1b", 0.8623, 0.5, 0.6374], ["Si", "1a", 0.4932, 0, 0.5828], ["Si", "1a", 0.693, 0, 0.8464], ["O", "1a", 0.1811, 0, 0.9324], ["O", "1a", 0.2323, 0, 0.4566], ["O", "1a", 0.347, 0, 0.6514], ["O", "1a", 0.4783, 0, 0.858], ["O", "1a", 0.5186, 0, 0.3842], ["O", "1a", 0.6947, 0, 0.6243], ["O", "1a", 0.7127, 0, 0.1102], ["O", "1a", 0.78, 0, 0.9413], ["O", "1a", 0.9135, 0, 0.3719], ["O", "1a", 0.986, 0, 0.6801], ["O", "1a", 0.9796, 0, 0.2033], ["O", "1b", 0.213, 0.5, 0.7909], ["O", "1b", 0.2241, 0.5, 0.3146], ["O", "1b", 0.469, 0.5, 0.9965], ["O", "1b", 0.4888, 0.5, 0.5296], ["O", "1b", 0.6991, 0.5, 0.2562], ["O", "1b", 0.7496, 0.5, 0.8023], ["O", "1b", 0.9376, 0.5, 0.5295], ["O", "1b", 0.9916, 0.5, 0.0575]], "relaxed_in": "r²SCAN", "starting_structure": "a calculated one from the Materials Project"}, "values": {"bulk_modulus_GPa": 125, "shear_modulus_GPa": 69.4, "young_modulus_GPa": 176, "poisson_ratio": 0.27, "elastically_stable": true, "elastic_constants_GPa": {"C11": 205, "C12": 61.6, "C13": 82.6, "C22": 385, "C23": 96.8, "C33": 146, "C44": 84.6, "C55": 68.3, "C66": 58.9, "C15": 9.4, "C25": 12.3, "C35": 23.9, "C46": 6.2}, "density_g_per_cm3": 3.02, "hydrostatic_bulk_modulus_GPa": 115, "bulk_modulus_bounds_GPa": [115, 135], "shear_modulus_bounds_GPa": [63.3, 75.4], "universal_anisotropy_index": 1.1, "bulk_over_shear_modulus": 1.8, "young_moduli_along_x_y_z_GPa": [158, 321, 94.0], "linear_compressibilities_along_x_y_z_per_TPa": [2.66, 0.97, 5.07], "longitudinal_sound_speed_km_per_s": 8.49, "transverse_sound_speed_km_per_s": 4.79, "mean_sound_speed_km_per_s": 5.33, "debye_temperature_K": 710, "minimum_lattice_thermal_conductivity_W_per_m_K": 2.0}, "measured": ["Measured on Al5SiO9.5 (alloy, mullite, Pbam): bulk modulus 171 GPa (single crystal, 298 K, derived from single-crystal elastic constants, Brillouin spectroscopy).", "Measured on Al5SiO9.5 (alloy, mullite, Pbam): bulk modulus 169.4 GPa (single crystal, 298 K, derived from single-crystal elastic constants, Brillouin spectroscopy).", "Measured on Al5SiO9.5 (alloy, mullite, Pbam): density 3.1 g/cm³ (single crystal, 298 K).", "Measured on Al5SiO9.5 (alloy, mullite, Pbam): density 3.11 g/cm³ (single crystal, 298 K)."], "ground_state": {"method": "r²SCAN", "program": "dft", "energy_above_hull_meV_per_atom": 75, "magnetic_order": "none"}, "notes_on_the_results": {"notes": ["The remaining notes are on the crystal's structure and ground state.", "Learned potentials relaxed some other structures of this formula and put them higher, and DFT didn't calculate them, so one may still be lower."]}, "run_times": {"this_property": ["r²SCAN relaxation in a fixed cell for the elastic constants, 9 runs (31 atoms, 64 k-points): from 26 s (4 steps) to 72 s (6 steps) on 16 vCPUs (AMD EPYC), summing to 6.6 min."]}}